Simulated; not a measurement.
{"pair": "Re–Ir", "atomic_numbers": [75, 77], "series": ["Short-range repulsion between Re and another atom", "Short-range repulsion between Ir and another atom"], "about": "The energy of two neutral atoms as they're pushed together, over that of the separate atoms in the same method. It sets how an ion scatters and slows in plasma etching, sputtering and implantation. Each value is that of the lowest electronic state found with the nuclei at rest. A real collision can be too fast to stay in that state, and can eject electrons, and in a solid the neighbours change the last few eV.", "method": "All-electron calculations in PySCF, spin-unrestricted, with scalar relativity (spin-free X2C), Gaussian nuclei, density fitting and no spin–orbit coupling. The basis is Dyall's uncontracted all-electron triple-zeta one, to which we added even-tempered diffuse functions, and d and f functions in its gaps. It has no counterpoise correction. Of the functionals, r²SCAN is the main one, and only ωB97M-V has a term for dispersion.", "search": "At each distance r²SCAN searched the spins and the numbers of filled σ, π, δ and φ orbitals, in the like double-zeta basis, with real orbitals and the symmetry C2v. It moved one electron at a time, tried the neighbouring distances' configurations and orbitals, and tried opposite spins on the two atoms. The other methods ranked up to twelve of its configurations within 2 eV of its lowest, in that basis. Its own lowest few and each of theirs were then run in the triple-zeta basis, where each method gives its lowest. They all start from r²SCAN's orbitals, so they can miss a state that it puts higher or lacks, as where Hartree–Fock would part the two spins further, or slide into another of the same symmetry. No solution's stability was tested, so one may be a saddle point, and too high. For each free atom, up to eight within 2 eV were run in every method. A d-block atom was also run from every high-spin filling of its s and d orbitals, and of their hybrids. Under about 100 eV, Hartree–Fock then made a like search of its own for the pair, and gives the lower of its two results. MP2 and CCSD(T) weren't run on that search's states.", "correlated_methods": "CCSD(T) is unrestricted MP2 in the triple-zeta basis, plus the difference between CCSD(T) and MP2 in the double-zeta one, without its highest empty orbitals. For the pair it's the lowest over the configurations that are lowest in r²SCAN, ωB97M-V or MP2. A run with an amplitude over 0.6 has broken down, and isn't counted, for the pair or for an atom. CCSD(T) also needs the same Hartree–Fock determinant in both bases. So under 100 eV it isn't given where a jump in the difference between their MP2 correlation energies suggests otherwise, as at about 0.2% of points. MP2 and CCSD(T) correlate the outer 16 of the 152 electrons, and are given only at distances where a gap still lies between those and the rest. In MP2 tests of four heavy pairs that freeze shallow shells, that raised the repulsion by up to 4% at 20 to 110 eV, and by up to 16% at a few eV.", "formulas": "ZBL, Kr–C and Molière aren't calculations of this pair. They're the general screened Coulomb formulas that simulators of sputtering and implantation use, with the last two on Firsov's screening length, as in SDTrimSP's manual (Mutzke et al., report IPP 2019-02).", "numerical_checks": "A sample of 89 pairs was searched again, about twice as widely. Atoms with open d shells are the hardest to search, and there is one such atom in 39 of those pairs, and two in 14. Of the sample's 1845 distances, the second search was over 0.05 eV lower at 5 (at worst by 0.08 eV, for Mg–La at 2.2 Å, or 4% of its energy of 2.11 eV), and the first at 4 (at worst by 0.12 eV, for Br–Zr at 2 Å, or 7.1% of its energy of -1.67 eV). At 24 test geometries of 12 pairs, a much finer grid, exact integrals on the same density, and dropping fewer nearly dependent functions each moved r²SCAN's repulsion by at most 0.004 eV, and at most 0.7%.", "lab_check": "This sort of pair hasn't been checked against measurements, which we have only for pairs of noble gases. Pairs of noble gases missed our check against 26 curves of 14 pairs, which were fitted to the scattering of fast beams between 1954 and 1974, and mostly come from one review (Leonas, Sov. Phys. Usp. 15, 266 (1973)). At the middles of those curves, from 0.4 to 78 eV, r²SCAN's closest approach is off by a mean 5.4% (the mark was 5%, the signed mean is +3.7% and the worst 13%), CCSD(T)'s by 5.4% and the ZBL formula's by 9.7%. In its changes between pairs, of a mean 0.61 Å, r²SCAN is off by 21% (the mark was a third), with the right sign in 219 of the 222 over 0.1 Å.", "doubts": ["All the methods lack spin–orbit coupling, which is strong in Ir and Re. In rough tests of six pairs with W, Pt, Pb or Bi (smeared r²SCAN without spin, in the double-zeta basis), it raised the repulsion by 8 to 48% at 2 to 5 eV, and moved it by up to 5% near 35 eV, and by at most 0.6% over 200 eV. So the last few eV are probably too low, and the free atom's spin needn't be the real one's.", "Some of these results are doubtful; see the notes after them."], "free_atoms_in_r²SCAN": {"Re": {"spin": 5, "highest_filled_level_eV": -4.91}, "Ir": {"spin": 3, "highest_filled_level_eV": -5.71}}, "energies_eV": [{"distance_Å": 0.45, "r²SCAN": 7595.9, "LDA": 7577.0, "PBE0": 7590.3, "ωB97M-V": 7594.6, "Hartree–Fock": 7600.3, "MP2": 7594.8, "CCSD(T)": 7595.8, "ZBL": 8894.1, "Kr–C": 7293.0, "Molière": 9361.7}, {"distance_Å": 0.5, "r²SCAN": 5333.9, "LDA": 5318.0, "PBE0": 5330.1, "ωB97M-V": 5333.3, "Hartree–Fock": 5339.6, "MP2": 5336.1, "CCSD(T)": 5336.6, "ZBL": 6368.5, "Kr–C": 5136.8, "Molière": 6778.5}, {"distance_Å": 0.6, "r²SCAN": 2696.1, "LDA": 2685.7, "PBE0": 2693.7, "ωB97M-V": 2695.7, "Hartree–Fock": 2696.9, "ZBL": 3442.7, "Kr–C": 2688.7, "Molière": 3666.0}, {"distance_Å": 0.7, "r²SCAN": 1472.9, "LDA": 1465.4, "PBE0": 1471.5, "ωB97M-V": 1473.4, "Hartree–Fock": 1474.7, "ZBL": 1962.6, "Kr–C": 1483.3, "Molière": 2041.9}, {"distance_Å": 0.8, "r²SCAN": 839.6, "LDA": 833.6, "PBE0": 839.0, "ωB97M-V": 840.2, "Hartree–Fock": 842.5, "ZBL": 1164.6, "Kr–C": 848.8, "Molière": 1161.5}, {"distance_Å": 0.9, "r²SCAN": 491.1, "LDA": 486.3, "PBE0": 490.9, "ωB97M-V": 491.9, "Hartree–Fock": 494.8, "ZBL": 713.9, "Kr–C": 498.4, "Molière": 671.2}, {"distance_Å": 1.0, "r²SCAN": 292.9, "LDA": 288.7, "PBE0": 292.8, "ωB97M-V": 293.8, "Hartree–Fock": 296.7, "ZBL": 449.9, "Kr–C": 298.1, "Molière": 392.7}, {"distance_Å": 1.1, "r²SCAN": 176.2, "LDA": 172.6, "PBE0": 176.3, "ωB97M-V": 177.1, "Hartree–Fock": 180.5, "MP2": 177.6, "CCSD(T)": 178.6, "ZBL": 290.6, "Kr–C": 180.8, "Molière": 232.1}, {"distance_Å": 1.2, "r²SCAN": 105.8, "LDA": 102.5, "PBE0": 105.9, "ωB97M-V": 106.7, "Hartree–Fock": 110.9, "MP2": 106.7, "CCSD(T)": 108.0, "ZBL": 191.9, "Kr–C": 110.8, "Molière": 138.3}, {"distance_Å": 1.3, "r²SCAN": 62.65, "LDA": 59.35, "PBE0": 62.92, "ωB97M-V": 63.59, "Hartree–Fock": 68.36, "MP2": 63.01, "CCSD(T)": 64.48, "ZBL": 129.2, "Kr–C": 68.51, "Molière": 83.02}, {"distance_Å": 1.4, "r²SCAN": 35.79, "LDA": 32.63, "PBE0": 36.14, "ωB97M-V": 36.92, "Hartree–Fock": 42.19, "MP2": 35.84, "CCSD(T)": 37.46, "ZBL": 88.61, "Kr–C": 42.63, "Molière": 50.12}, {"distance_Å": 1.5, "r²SCAN": 19.28, "LDA": 16.24, "PBE0": 19.72, "ωB97M-V": 20.53, "Hartree–Fock": 26.11, "MP2": 18.91, "CCSD(T)": 20.81, "ZBL": 61.74, "Kr–C": 26.68, "Molière": 30.41}, {"distance_Å": 1.6, "r²SCAN": 9.213, "LDA": 6.269, "PBE0": 9.742, "ωB97M-V": 10.59, "Hartree–Fock": 16.41, "MP2": 8.541, "CCSD(T)": 10.63, "ZBL": 43.64, "Kr–C": 16.78, "Molière": 18.54}, {"distance_Å": 1.8, "r²SCAN": -0.277, "LDA": -3.07, "PBE0": 0.394, "ωB97M-V": 1.315, "Hartree–Fock": 7.084, "MP2": -1.483, "CCSD(T)": 0.91, "ZBL": 22.58, "Kr–C": 6.711, "Molière": 6.965}, {"distance_Å": 2.0, "r²SCAN": -3.402, "LDA": -5.611, "PBE0": -2.519, "ωB97M-V": -1.474, "Hartree–Fock": 3.174, "MP2": -3.639, "CCSD(T)": -2.348, "ZBL": 12.13, "Kr–C": 2.719, "Molière": 2.65}], "closest_approach": {"about": "The turning point of a head-on collision with that energy in the centre-of-mass frame, by interpolating each method's energies.", "values": [{"energy_eV": 1, "distance_Å": {"r²SCAN": 1.755, "LDA": 1.684, "PBE0": 1.776, "ωB97M-V": 1.814, "MP2": 1.718, "CCSD(T)": 1.797, "ZBL": 2.881, "Kr–C": 2.224, "Molière": 2.204}, "formulas'_errors_in_%_of_r²SCAN's_distance": {"ZBL": 64.1, "Kr–C": 26.7, "Molière": 25.5}, "of_the_methods_but_Hartree–Fock": {"spread_in_%_of_r²SCAN's_distance": 7.4, "against_ZBL": "all stop the atoms closer together"}}, {"energy_eV": 3, "distance_Å": {"r²SCAN": 1.704, "LDA": 1.648, "PBE0": 1.717, "ωB97M-V": 1.741, "MP2": 1.678, "CCSD(T)": 1.734, "ZBL": 2.481, "Kr–C": 1.978, "Molière": 1.974}, "formulas'_errors_in_%_of_r²SCAN's_distance": {"ZBL": 45.6, "Kr–C": 16.1, "Molière": 15.9}, "of_the_methods_but_Hartree–Fock": {"spread_in_%_of_r²SCAN's_distance": 5.5, "against_ZBL": "all stop the atoms closer together"}}, {"energy_eV": 10, "distance_Å": {"r²SCAN": 1.59, "LDA": 1.556, "PBE0": 1.597, "ωB97M-V": 1.608, "Hartree–Fock": 1.716, "MP2": 1.583, "CCSD(T)": 1.608, "ZBL": 2.064, "Kr–C": 1.713, "Molière": 1.726}, "formulas'_errors_in_%_of_r²SCAN's_distance": {"ZBL": 29.8, "Kr–C": 7.7, "Molière": 8.5}, "of_the_methods_but_Hartree–Fock": {"spread_in_%_of_r²SCAN's_distance": 3.3, "against_ZBL": "all stop the atoms closer together"}}, {"energy_eV": 30, "distance_Å": {"r²SCAN": 1.43, "LDA": 1.413, "PBE0": 1.432, "ωB97M-V": 1.436, "Hartree–Fock": 1.471, "MP2": 1.429, "CCSD(T)": 1.439, "ZBL": 1.712, "Kr–C": 1.475, "Molière": 1.503}, "formulas'_errors_in_%_of_r²SCAN's_distance": {"ZBL": 19.7, "Kr–C": 3.2, "Molière": 5.1}, "of_the_methods_but_Hartree–Fock": {"spread_in_%_of_r²SCAN's_distance": 1.8, "against_ZBL": "all stop the atoms closer together"}}, {"energy_eV": 100, "distance_Å": {"r²SCAN": 1.211, "LDA": 1.205, "PBE0": 1.211, "ωB97M-V": 1.213, "Hartree–Fock": 1.221, "MP2": 1.213, "CCSD(T)": 1.215, "ZBL": 1.367, "Kr–C": 1.221, "Molière": 1.263}, "formulas'_errors_in_%_of_r²SCAN's_distance": {"ZBL": 12.9, "Kr–C": 0.9, "Molière": 4.3}, "of_the_methods_but_Hartree–Fock": {"spread_in_%_of_r²SCAN's_distance": 0.9, "against_ZBL": "all stop the atoms closer together"}}, {"energy_eV": 300, "distance_Å": {"r²SCAN": 0.995, "LDA": 0.993, "PBE0": 0.995, "ωB97M-V": 0.996, "Hartree–Fock": 0.998, "ZBL": 1.093, "Kr–C": 0.999, "Molière": 1.051}, "formulas'_errors_in_%_of_r²SCAN's_distance": {"ZBL": 9.8, "Kr–C": 0.3, "Molière": 5.6}, "of_the_methods_but_Hartree–Fock": {"spread_in_%_of_r²SCAN's_distance": 0.3, "against_ZBL": "all stop the atoms closer together"}}, {"energy_eV": 1000, "distance_Å": {"r²SCAN": 0.768, "LDA": 0.767, "PBE0": 0.768, "ωB97M-V": 0.768, "Hartree–Fock": 0.769, "ZBL": 0.83, "Kr–C": 0.77, "Molière": 0.827}, "formulas'_errors_in_%_of_r²SCAN's_distance": {"ZBL": 8.1, "Kr–C": 0.2, "Molière": 7.6}, "of_the_methods_but_Hartree–Fock": {"spread_in_%_of_r²SCAN's_distance": 0.2, "against_ZBL": "all stop the atoms closer together"}}, {"energy_eV": 3000, "distance_Å": {"r²SCAN": 0.584, "LDA": 0.583, "PBE0": 0.583, "ωB97M-V": 0.583, "Hartree–Fock": 0.584, "ZBL": 0.624, "Kr–C": 0.582, "Molière": 0.634}, "formulas'_errors_in_%_of_r²SCAN's_distance": {"ZBL": 6.9, "Kr–C": -0.2, "Molière": 8.6}, "of_the_methods_but_Hartree–Fock": {"spread_in_%_of_r²SCAN's_distance": 0.1, "against_ZBL": "all stop the atoms closer together"}}]}, "momentum_transfer_cross_section": {"about": "The classical scattering integral of 1 − cos θ over the impact area, at that energy in the centre-of-mass frame, by our own quadrature. A calculated curve counts only where it's positive, so the pair's attraction is left out. The nuclear stopping is the energy that the moving atom loses to one at rest, integrated over the impact area, and so is that area times half its loss in a head-on collision. It's for the elements' mean masses, and leaves out electronic stopping.", "values": [{"energy_eV": 100, "area_Å²": {"r²SCAN": 5.16, "LDA": 5.1, "PBE0": 5.16, "ωB97M-V": 5.17, "MP2": 5.18, "CCSD(T)": 5.19, "ZBL": 6.7, "Kr–C": 5.23, "Molière": 5.54}, "formulas'_errors_in_%_of_r²SCAN's_area": {"ZBL": 29.9, "Kr–C": 1.4, "Molière": 7.4}, "nuclear_stopping": {"Re on Ir": {"energy_in_the_laboratory_eV": 197, "eV_Å²": {"r²SCAN": 508.0, "ZBL": 659.0}}, "Ir on Re": {"energy_in_the_laboratory_eV": 203, "eV_Å²": {"r²SCAN": 524.0, "ZBL": 680.0}}}}, {"energy_eV": 300, "area_Å²": {"r²SCAN": 3.58, "LDA": 3.56, "PBE0": 3.57, "ωB97M-V": 3.58, "ZBL": 4.34, "Kr–C": 3.58, "Molière": 3.91}, "formulas'_errors_in_%_of_r²SCAN's_area": {"ZBL": 21.3, "Kr–C": 0.1, "Molière": 9.3}, "nuclear_stopping": {"Re on Ir": {"energy_in_the_laboratory_eV": 591, "eV_Å²": {"r²SCAN": 1060.0, "ZBL": 1280.0}}, "Ir on Re": {"energy_in_the_laboratory_eV": 610, "eV_Å²": {"r²SCAN": 1090.0, "ZBL": 1320.0}}}}, {"energy_eV": 1000, "area_Å²": {"r²SCAN": 2.19, "LDA": 2.18, "PBE0": 2.19, "ωB97M-V": 2.19, "ZBL": 2.57, "Kr–C": 2.19, "Molière": 2.5}, "formulas'_errors_in_%_of_r²SCAN's_area": {"ZBL": 17.1, "Kr–C": 0.2, "Molière": 13.9}, "nuclear_stopping": {"Re on Ir": {"energy_in_the_laboratory_eV": 1969, "eV_Å²": {"r²SCAN": 2160.0, "ZBL": 2520.0}}, "Ir on Re": {"energy_in_the_laboratory_eV": 2032, "eV_Å²": {"r²SCAN": 2220.0, "ZBL": 2610.0}}}}, {"energy_eV": 3000, "area_Å²": {"r²SCAN": 1.3, "LDA": 1.29, "PBE0": 1.3, "ωB97M-V": 1.3, "ZBL": 1.49, "Kr–C": 1.3, "Molière": 1.52}, "formulas'_errors_in_%_of_r²SCAN's_area": {"ZBL": 15.1, "Kr–C": 0.1, "Molière": 17.6}, "nuclear_stopping": {"Re on Ir": {"energy_in_the_laboratory_eV": 5906, "eV_Å²": {"r²SCAN": 3830.0, "ZBL": 4410.0}}, "Ir on Re": {"energy_in_the_laboratory_eV": 6097, "eV_Å²": {"r²SCAN": 3950.0, "ZBL": 4550.0}}}}]}, "electronic_states": {"about": "In r²SCAN. The screening is the energy as a share of the bare nuclei's repulsion. The spin is the excess of electrons with one spin over those with the other, or 2S. Where S² is well over S(S + 1), the determinant mixes several spin states, and its spin needn't be the true ground state's. Other methods' spins are given where their lowest configuration's differs. A dipole is positive if the second atom's end is. The next configuration's energy is over the lowest's, and is given only where one that was run lies within 1 eV. It has to differ in its numbers of σ, π, δ or φ electrons, or of doubly filled orbitals.", "values": [{"distance_Å": 0.45, "screening": 0.0411, "electrons": "49 σ, 64 π, 31 δ, 8 φ", "spin": 2, "S²": 2.01, "highest_filled_level_eV": -2.9, "dipole_D": -0.81, "next_configuration_eV": 0.03, "starts_tried": 20}, {"distance_Å": 0.5, "screening": 0.0321, "electrons": "51 σ, 64 π, 29 δ, 8 φ", "spin": 2, "S²": 2.0, "highest_filled_level_eV": -3.51, "dipole_D": -1.26, "spin_in_other_methods": {"Hartree–Fock": 0}, "next_configuration_eV": 0.35, "starts_tried": 20}, {"distance_Å": 0.6, "screening": 0.0195, "electrons": "51 σ, 64 π, 29 δ, 8 φ", "spin": 2, "S²": 2.01, "highest_filled_level_eV": -3.95, "dipole_D": -1.65, "spin_in_other_methods": {"LDA": 0, "ωB97M-V": 0}, "next_configuration_eV": 0.41, "starts_tried": 29}, {"distance_Å": 0.7, "screening": 0.0124, "electrons": "52 σ, 62 π, 30 δ, 8 φ", "spin": 6, "S²": 12.0, "highest_filled_level_eV": -3.65, "dipole_D": 0.63, "spin_in_other_methods": {"ωB97M-V": 4}, "next_configuration_eV": 0.05, "starts_tried": 23}, {"distance_Å": 0.8, "screening": 0.00808, "electrons": "52 σ, 62 π, 30 δ, 8 φ", "spin": 6, "S²": 12.0, "highest_filled_level_eV": -3.7, "dipole_D": 0.66, "spin_in_other_methods": {"LDA": 4, "PBE0": 4, "ωB97M-V": 4}, "next_configuration_eV": 0.05, "starts_tried": 22}, {"distance_Å": 0.9, "screening": 0.00532, "electrons": "53 σ, 62 π, 29 δ, 8 φ", "spin": 4, "S²": 6.1, "highest_filled_level_eV": -4.82, "dipole_D": -1.6, "spin_in_other_methods": {"Hartree–Fock": 6}, "next_configuration_eV": 0.24, "starts_tried": 22}, {"distance_Å": 1.0, "screening": 0.00352, "electrons": "52 σ, 62 π, 30 δ, 8 φ", "spin": 4, "S²": 6.11, "highest_filled_level_eV": -4.24, "dipole_D": -1.66, "spin_in_other_methods": {"Hartree–Fock": 6}, "next_configuration_eV": 0.13, "starts_tried": 24}, {"distance_Å": 1.1, "screening": 0.00233, "electrons": "53 σ, 61 π, 30 δ, 8 φ", "spin": 4, "S²": 6.01, "highest_filled_level_eV": -4.47, "dipole_D": -1.0, "spin_in_other_methods": {"Hartree–Fock": 6}, "next_configuration_eV": 0.24, "starts_tried": 21}, {"distance_Å": 1.2, "screening": 0.00153, "electrons": "53 σ, 61 π, 30 δ, 8 φ", "spin": 4, "S²": 6.01, "highest_filled_level_eV": -4.18, "dipole_D": -0.91, "spin_in_other_methods": {"Hartree–Fock": 6}, "next_configuration_eV": 0.44, "starts_tried": 43}, {"distance_Å": 1.3, "screening": 0.000979, "electrons": "53 σ, 60 π, 31 δ, 8 φ", "spin": 2, "S²": 2.01, "highest_filled_level_eV": -3.55, "dipole_D": 0.2, "spin_in_other_methods": {"Hartree–Fock": 4, "MP2": 4}, "next_configuration_eV": 0.01, "starts_tried": 40}, {"distance_Å": 1.4, "screening": 0.000603, "electrons": "53 σ, 60 π, 31 δ, 8 φ", "spin": 2, "S²": 2.01, "highest_filled_level_eV": -3.6, "dipole_D": 0.05, "next_configuration_eV": 0.15, "starts_tried": 40}, {"distance_Å": 1.5, "screening": 0.000348, "electrons": "53 σ, 60 π, 31 δ, 8 φ", "spin": 2, "S²": 2.01, "highest_filled_level_eV": -3.65, "dipole_D": -0.1, "next_configuration_eV": 0.15, "starts_tried": 39}, {"distance_Å": 1.6, "screening": 0.000177, "electrons": "53 σ, 60 π, 31 δ, 8 φ", "spin": 2, "S²": 2.01, "highest_filled_level_eV": -3.73, "dipole_D": -0.25, "next_configuration_eV": 0.13, "starts_tried": 39}, {"distance_Å": 1.8, "screening": -6e-06, "electrons": "53 σ, 60 π, 31 δ, 8 φ", "spin": 2, "S²": 2.01, "highest_filled_level_eV": -3.93, "dipole_D": -0.59, "spin_in_other_methods": {"Hartree–Fock": 4, "MP2": 0}, "next_configuration_eV": 0.02, "starts_tried": 42}, {"distance_Å": 2.0, "screening": -8.18e-05, "electrons": "53 σ, 61 π, 30 δ, 8 φ", "spin": 4, "S²": 6.05, "highest_filled_level_eV": -4.25, "dipole_D": -1.27, "spin_in_other_methods": {"LDA": 2, "Hartree–Fock": 6, "MP2": 0}, "next_configuration_eV": 0.43, "starts_tried": 34}]}, "convergence_with_the_basis": [{"distance_Å": 0.6, "r²SCAN_eV": {"double_zeta": 2725.1, "triple_zeta": 2696.1, "quadruple_zeta": 2689.4}, "triple_over_quadruple_in_%": 0.2}, {"distance_Å": 1.0, "r²SCAN_eV": {"double_zeta": 298.7, "triple_zeta": 292.9, "quadruple_zeta": 289.2}, "triple_over_quadruple_in_%": 1.3}, {"distance_Å": 1.4, "r²SCAN_eV": {"double_zeta": 37.14, "triple_zeta": 35.79, "quadruple_zeta": 35.23}, "triple_over_quadruple_in_%": 1.6}, {"distance_Å": 1.6, "r²SCAN_eV": {"double_zeta": 9.921, "triple_zeta": 9.213, "quadruple_zeta": 9.012}, "triple_over_quadruple_in_%": 2.2}], "against_VASP": {"about": "How close VASP's PAW files can come. These are other runs than those above: r²SCAN without spin and with Fermi smearing of 0.3 eV, for the pair and its atoms, so that both codes treat spin and occupations alike. The values are free energies. VASP had its PBE-made files, a cubic box of 11 Å and the stated cutoff. Its error is against PySCF with all electrons, and includes those of its frozen cores, its overlapping spheres, its cutoff and its box, and that of PySCF's basis. The box's reached 3.5% in tests with Cs, at 3 eV. VASP's error is given as a percentage only where the all-electron repulsion is over 3 eV. A null is a run that didn't converge or finish, as VASP's may not where its spheres overlap far.", "values": [{"distance_Å": 1.2, "all_electrons_eV": 102.1, "VASP_eV": {"Re and Ir at 400 eV": 36.86, "Re_pv and Ir at 400 eV": 72.22, "Re_sv_GW and Ir_sv_GW at 900 eV": 111.5}, "error_in_%": {"Re and Ir at 400 eV": -63.9, "Re_pv and Ir at 400 eV": -29.2, "Re_sv_GW and Ir_sv_GW at 900 eV": 9.3}}, {"distance_Å": 1.3, "all_electrons_eV": 58.69, "VASP_eV": {"Re and Ir at 400 eV": 21.31, "Re_pv and Ir at 400 eV": 44.85, "Re_sv_GW and Ir_sv_GW at 900 eV": 64.38}, "error_in_%": {"Re and Ir at 400 eV": -63.7, "Re_pv and Ir at 400 eV": -23.6, "Re_sv_GW and Ir_sv_GW at 900 eV": 9.7}}, {"distance_Å": 1.4, "all_electrons_eV": 31.9, "VASP_eV": {"Re and Ir at 400 eV": 11.63, "Re_pv and Ir at 400 eV": 26.53, "Re_sv_GW and Ir_sv_GW at 900 eV": 34.79}, "error_in_%": {"Re and Ir at 400 eV": -63.5, "Re_pv and Ir at 400 eV": -16.8, "Re_sv_GW and Ir_sv_GW at 900 eV": 9.1}}, {"distance_Å": 1.5, "all_electrons_eV": 15.43, "VASP_eV": {"Re and Ir at 400 eV": 5.224, "Re_pv and Ir at 400 eV": 14.05, "Re_sv_GW and Ir_sv_GW at 900 eV": 16.74}, "error_in_%": {"Re and Ir at 400 eV": -66.1, "Re_pv and Ir at 400 eV": -8.9, "Re_sv_GW and Ir_sv_GW at 900 eV": 8.5}}, {"distance_Å": 1.6, "all_electrons_eV": 5.399, "VASP_eV": {"Re and Ir at 400 eV": 0.562, "Re_pv and Ir at 400 eV": 5.638, "Re_sv_GW and Ir_sv_GW at 900 eV": 5.955}, "error_in_%": {"Re and Ir at 400 eV": -89.6, "Re_pv and Ir at 400 eV": 4.4, "Re_sv_GW and Ir_sv_GW at 900 eV": 10.3}}, {"distance_Å": 1.8, "all_electrons_eV": -4.044, "VASP_eV": {"Re and Ir at 400 eV": -5.013, "Re_pv and Ir at 400 eV": -3.402, "Re_sv_GW and Ir_sv_GW at 900 eV": -3.945}}, {"distance_Å": 2.0, "all_electrons_eV": -6.733, "VASP_eV": {"Re and Ir at 400 eV": -6.895, "Re_pv and Ir at 400 eV": -6.428, "Re_sv_GW and Ir_sv_GW at 900 eV": -6.701}}, {"distance_Å": 2.2, "all_electrons_eV": -6.771, "VASP_eV": {"Re and Ir at 400 eV": -6.743, "Re_pv and Ir at 400 eV": -6.628, "Re_sv_GW and Ir_sv_GW at 900 eV": -6.745}}, {"distance_Å": 2.4, "all_electrons_eV": -5.849, "VASP_eV": {"Re and Ir at 400 eV": -5.786, "Re_pv and Ir at 400 eV": -5.765, "Re_sv_GW and Ir_sv_GW at 900 eV": -5.82}}]}, "notes_on_the_results": {"doubts": ["At 1.3, 2 Å a coupled-cluster amplitude is over 0.25, so one determinant describes the pair poorly, and MP2 and CCSD(T) are less sure there.", "At 1.6, 1.8 Å MP2 is over 1.5 eV and over 10% from CCSD(T), so its second order isn't enough there."]}, "run_times": ["a free atom's levels in PySCF, in r²SCAN and then Hartree–Fock, to choose its frozen core, 2 runs (1 atoms): 10 to 19 s each on 16 vCPUs (AMD EPYC).", "all-electron runs of a free atom in PySCF: a search of its configurations in r²SCAN, and then LDA, PBE0, ωB97M-V, Hartree–Fock, MP2 and CCSD(T), 2 runs (1 atoms): 161 to 340 s each on 16 vCPUs (AMD EPYC).", "all-electron runs of the pair at each distance in PySCF: a search of its configurations in r²SCAN, and then LDA, PBE0, ωB97M-V, Hartree–Fock, MP2 and CCSD(T) (2 atoms): 32,850 s on 32 vCPUs (AMD EPYC).", "a search of the pair's configurations, in all-electron Hartree–Fock in PySCF (2 atoms): 12,407 s on 32 vCPUs (AMD EPYC).", "all-electron runs of a free atom in PySCF, from each high-spin filling of its s and d orbitals: r²SCAN, LDA, PBE0, ωB97M-V, Hartree–Fock, MP2 and CCSD(T), 2 runs (1 atoms): 150 to 779 s each on 16 vCPUs (AMD EPYC).", "all-electron r²SCAN single points without spin in PySCF, of the pair and its atoms (2 atoms): 714 s on 16 vCPUs (AMD EPYC)."]}